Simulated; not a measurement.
{"formula": "Cu9Ga2Ge", "space_group": "P4/mmm", "property": "relaxed structure and formation energy", "method": {"name": "r²SCAN", "program": "dft", "known_error": "On alloys and other crystals with few anions or none in our tests, it missed measured formation enthalpies by 0.05 eV per atom and volumes by 1.5% on average. Its competing phases and elements may have used any of our builds. Put on one zero, their energies agreed within 0.13 meV per atom in nine of ten, but about one magnetic run in fifty ended in another state."}, "notes": ["A learned potential took the relaxation's first steps, and DFT finished it. No distortion of lower symmetry was looked for, except any that an order of spins or orbitals brings, so the crystal may be unstable against one.", "The hull is built from a list of measured and predicted phases of these elements, in the same method. Most of those were relaxed by a learned potential and then loosely by DFT, which in a few left the potential's cell as it was.", "In our tests the cohesive energies of 22 transition metals missed by 0.4 eV per atom on average, and a compound carries its elements' errors in proportion.", "The states at the Fermi level are averaged over about 0.1 eV.", "A label such as Cu1 counts that element's sites, in the structure's order.", "The formation energy is relative to fcc Cu, α-Ga and diamond Ge.", "Our list of phases has no other structure of this formula, so none was compared."], "structure": {"cell": {"a": 3.66, "c": 10.939}, "sites": [["Cu", "1a", 0, 0, 0], ["Cu", "2e", 0, 0.5, 0.5], ["Cu", "2g", 0, 0, 0.3329], ["Cu", "4i", 0, 0.5, 0.1671], ["Ga", "2h", 0.5, 0.5, 0.334], ["Ge", "1c", 0.5, 0.5, 0]], "relaxed_in": "r²SCAN", "before_relaxation": {"source": "a calculated one from the Alexandria database", "space_group": "P4/mmm", "cell": {"a": 3.729, "c": 10.972}, "sites": [["Cu", "1a", 0, 0, 0], ["Cu", "2e", 0, 0.5, 0.5], ["Cu", "2g", 0, 0, 0.3335], ["Cu", "4i", 0, 0.5, 0.1669], ["Ga", "2h", 0.5, 0.5, 0.3342], ["Ge", "1c", 0.5, 0.5, 0]]}}, "values": {"formation_energy_eV_per_atom": -0.052, "energy_above_hull_meV_per_atom": 22, "cohesive_energy_eV_per_atom": 3.77, "band_gap_eV": 0.0, "states_at_fermi_level_per_eV_per_atom": 0.28, "unenhanced_sommerfeld_coefficient_mJ_per_K2_per_mol_of_atoms": 0.67, "density_g_per_cm3": 8.88, "volume_Å3_per_atom": 12.21, "magnetic_order": "none", "dimensions_of_bonding": 3, "is_polar": false, "nearest_neighbours_Å": {"Cu–Cu": 2.58, "Cu–Ga": 2.58, "Cu–Ge": 2.59}, "neighbours": {"Cu1": "8 Cu at 2.59 Å and 4 Ge at 2.59 Å [cuboctahedron]", "Cu2": "4 Ga at 2.58 Å and 8 Cu at 2.59 Å [cuboctahedron]", "Cu3": "8 Cu (4 at 2.58 and 4 at 2.59 Å) and 4 Ga at 2.59 Å [cuboctahedron]", "Cu4": "8 Cu (2 at 2.58 and 6 at 2.59 Å), 2 Ga at 2.59 Å and 2 Ge at 2.59 Å [cuboctahedron]", "Ga": "12 Cu (4 at 2.58 and 8 at 2.59 Å) [cuboctahedron]", "Ge": "12 Cu at 2.59 Å [cuboctahedron]"}, "shortest_distances_of_other_pairs_Å": {"Ga–Ga": 3.63, "Ga–Ge": 3.65, "Ge–Ge": 3.66}, "lowest_mixture_of_other_formulas": [{"formula": "Cu5Ga", "space_group": "P-62m", "share_of_atoms": 0.5, "formation_energy_eV_per_atom": -0.075, "structure_is_by_analogy": true}, {"formula": "Cu4Ga", "space_group": "Pnma", "share_of_atoms": 0.417, "formation_energy_eV_per_atom": -0.087, "structure_is_by_analogy": true}, {"formula": "Ge", "share_of_atoms": 0.083}], "energy_above_that_mixture_meV_per_atom": 22}, "notes_on_the_results": {"notes": ["The relaxed crystal is itself among the listed phases, one from Alexandria.", "No lower state came from starting with parallel spins."]}, "run_times": {"relaxation_and_ground_state": ["The learned potential PET-MAD, first guess at the structure, which DFT may not use (12 atoms): 12 s on 4 vCPUs (Intel Xeon).", "r²SCAN single point, 5 runs (12 atoms): from 11 s (256 k-points, light settings) to 17 s (256 k-points, spin-polarised, light settings) on 4 vCPUs (AMD EPYC), summing to 78 s.", "r²SCAN relaxation, 2 runs (12 atoms, 5 steps): 9 s (256 k-points) and 13 s (588 k-points) on 16 vCPUs.", "r²SCAN single point with band energies (12 atoms, 324 k-points, bands at 156 k-points): 14 s on 16 vCPUs (AMD EPYC).", "Together these used 16 vCPU-minutes."]}}